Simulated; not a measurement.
{"formula": "CaPdPtAl2", "space_group": "P4/nmm", "property": "electric field gradients and quadrupole couplings", "method": {"name": "r²SCAN", "program": "our DFT code", "known_error": "These runs use's own PAW data, which differ from the ground state's."}, "notes": ["The gradients are for atoms at rest. Vzz is the tensor's principal value of largest size. A coupling is the size of eQVzz/h, for the isotope's tabulated quadrupole moment Q (Stone, IAEA, INDC(NDS)-0833, 2021). A site's number counts its element's sites in the structure's order.", "Spin–orbit coupling is left out, which can move the gradients at and beside Pt. In our tests it moved some heavy elements' by next to nothing, and Bi's in Bi₂Se₃ by over half.", "At Ca, Pd, Al1 and Al2, a coarser mesh of k-points may change the gradient by up to a quarter, or by 0.04 × 10²¹ V/m² where it is small.", "We haven't compared a gradient at Pt with measurement, so the known error doesn't cover it."], "values": {"sites": {"Ca": {"Vzz_1e21_V_per_m2": 1.25, "asymmetry": 0.0, "isotope": "43Ca", "quadrupole_coupling_size_MHz": 1.23, "highest_NQR_line_MHz": 0.264}, "Pd": {"Vzz_1e21_V_per_m2": 7.4, "asymmetry": 0.0, "isotope": "105Pd", "quadrupole_coupling_size_MHz": 118, "highest_NQR_line_MHz": 35.5}, "Pt": {"Vzz_1e21_V_per_m2": -3.02, "asymmetry": 0.0, "Vzz_axis": "along c (towards a neighbouring Al)"}, "Al1": {"Vzz_1e21_V_per_m2": 0.22, "asymmetry": 0.0, "isotope": "27Al", "quadrupole_coupling_size_MHz": 0.772, "highest_NQR_line_MHz": 0.232}, "Al2": {"Vzz_1e21_V_per_m2": -1.72, "asymmetry": 0.0, "isotope": "27Al", "quadrupole_coupling_size_MHz": 6.1, "highest_NQR_line_MHz": 1.83}}}, "structure": {"origin_choice": 2, "cell": {"a": 4.303, "c": 10.117}, "sites": [["Ca", "2c", 0.25, 0.25, 0.2477], ["Pd", "2a", 0.75, 0.25, 0], ["Pt", "2c", 0.25, 0.25, 0.6325], ["Al", "2b", 0.75, 0.25, 0.5], ["Al", "2c", 0.25, 0.25, 0.8759]], "relaxed_in": "r²SCAN", "starting_structure": "a guess, made by putting other elements into a known structure and scaling its cell"}, "ground_state": {"method": "r²SCAN", "program": "our DFT code", "energy_above_hull_meV_per_atom": 2, "magnetic_order": "none"}, "notes_on_the_results": {"notes": ["By Löwdin's projections in our DFT code, Pt's d orbitals hold 9.10 electrons, and dxy + dx²−y² − (dxz + dyz)/2 − dz² is +0.04, with z along the axis of Vzz. These counts move charge from anions to cations, so they compare only between sites with like neighbours, and to about 0.03 electron. A positive imbalance makes Vzz more positive, but uneven p orbitals, which aren't counted, often outweigh it.", "The gradient at Pd and Pt is what is left of large parts that cancel. In our repeats of gradients over 0.3 × 10²¹ V/m² that passed our other checks, our DFT code's and VASP's sizes differed by over a quarter at 3 of 36 sites of Pd."]}, "run_times": {"this_property": ["Our DFT code, r²SCAN single point with electric field gradients (10 atoms, 2,250 k-points): 2.5 min on 4 vCPUs (Intel Xeon).", "Our DFT code, r²SCAN single point with electric field gradients on a coarser k-mesh as a check (10 atoms, 968 k-points): 38 s on 4 vCPUs (Intel Xeon).", "Our DFT code, r²SCAN single point (10 atoms, 486 k-points): 19 s on 4 vCPUs (AMD EPYC).", "Together these used 14 vCPU-minutes."]}}